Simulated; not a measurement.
{"formula": "Mg3ZnO4", "space_group": "Pm-3m", "property": "Seebeck coefficient against doping and temperature", "of": {"carriers": "holes"}, "method": {"name": "Boltzmann equation at a constant relaxation time, on HSE06's bands with spin–orbit coupling, as our own script fitted them to its levels and r²SCAN's", "program": "The DFT code and BoltzTraP2 26.3.1"}, "notes": ["BoltzTraP2 interpolated the bands from 174 k-points that symmetry leaves distinct, and misses further points near the edges by about 1 meV.", "Each mass is that of one parabolic band with as many holes and the same conductivity or Seebeck coefficient.", "While one sign of carrier conducts, the coefficient depends on how the relaxation time changes with energy, and not on its length. The second set of values has scattering in proportion to the density of states, which in doped crystals missed measurements by more, nearly always falling short, and sometimes had the wrong sign.", "Doping only moves the Fermi level in the static crystal's bands, which is crude at 10²¹ per cm³. Phonon drag and polarons are left out, and whether the crystal can be so doped or so heated isn't calculated.", "The remaining notes are on the crystal's structure and ground state.", "The gap in r²SCAN is typically 20 to 30% too narrow, by our tests."], "caution": "Some of these results are doubtful; see the notes after them.", "structure": {"cell": {"a": 4.223}, "sites": [["Mg", "3c", 0, 0.5, 0.5], ["Zn", "1a", 0, 0, 0], ["O", "1b", 0.5, 0.5, 0.5], ["O", "3d", 0.5, 0, 0]], "relaxed_in": "r²SCAN", "starting_structure": "a calculated one from the Materials Project"}, "values": {"net_doping_per_cm3": [1e+18, 1e+19, 1e+20, 1e+21], "seebeck_coefficient_microvolt_per_K": {"300 K": [688, 489, 291, 98], "600 K": [744, 546, 347, 150], "900 K": [776, 578, 380, 182]}, "seebeck_coefficient_with_scattering_by_density_of_states_microvolt_per_K": {"300 K": [685, 486, 289, 97], "600 K": [742, 544, 346, 148], "900 K": [774, 576, 377, 178]}, "conductivity_over_relaxation_time_1e18_per_ohm_m_s": {"300 K": [0.032, 0.32, 3.2, 31], "600 K": [0.03, 0.3, 3.0, 30], "900 K": [0.029, 0.29, 2.9, 28]}, "fermi_level_below_the_valence_band_top_eV": {"300 K": [-0.16, -0.1, -0.03, 0.06], "600 K": [-0.35, -0.23, -0.11, 0.04], "900 K": [-0.55, -0.37, -0.19, 0.02]}, "conductivity_mass_in_electron_masses": {"300 K": [0.89, 0.89, 0.89, 0.92], "600 K": [0.93, 0.93, 0.93, 0.96], "900 K": [0.97, 0.97, 0.97, 0.99]}, "seebeck_mass_in_electron_masses": {"300 K": [4.5, 4.5, 4.4, 3.5], "600 K": [3.5, 3.5, 3.4, 3.0], "900 K": [3.0, 3.0, 3.0, 2.7]}, "highest_power_factor_over_relaxation_time_1e10_W_per_m_K2_s": {"300 K": 37, "600 K": 68, "900 K": 93}, "doping_at_that_power_factor_per_cm3": {"300 K": 4e+20, "600 K": 8e+20, "900 K": 1e+21}, "seebeck_coefficient_at_that_power_factor_microvolt_per_K": {"300 K": 172, "600 K": 172, "900 K": 182}, "gap_of_these_bands_eV": 4.2}, "ground_state": {"method": "r²SCAN", "program": "dft", "energy_above_hull_meV_per_atom": 22, "magnetic_order": "none"}, "notes_on_the_results": {"notes": ["The bands are r²SCAN's, corrected by a fit to HSE06's own levels at 40 k-points. Near the edges the fit misses a point that is left out of it by about 1 meV, on average.", "The bands have a gap of 4.20 eV, against a gap of 3.05 eV in r²SCAN with spin–orbit coupling.", "Within 0.3 eV of their top, the valence bands have maxima at M (one valley) and at R (one valley). Valleys with a barrier of under 15 meV between them count as one.", "The highest power factor is sought among the dopings of 10¹⁷ to 10²¹ per cm³ that give the coefficient the carriers' own sign, and leave the Fermi level within 0.5 eV of the gap. At 900 K it is still rising at one of those limits."], "on_the_method": {"known_error": "In our only tests with gaps over 1 eV in r²SCAN, on three oxides and TiCoSb, whose gaps reach 2.2 eV, it fell short of all 14 measured coefficients, typically by a third."}}, "run_times": {"this_property": ["r²SCAN+SOC single point with band energies, 2 runs (8 atoms, 128 k-points): 11 s (bands at 10 k-points) and 14 s (bands at 28 k-points) on 4 vCPUs (AMD EPYC).", "r²SCAN+SOC single point with band energies, 2 runs (8 atoms, 128 k-points): 8 s (bands at 98 k-points) and 9 s (bands at 88 k-points) on 16 vCPUs (AMD EPYC).", "Gaussian-process model of a hybrid's correction to the bands, 3 runs: 1 to 2 s each on 4 vCPUs, summing to 4 s.", "HSE06+SOC single point with band energies, 2 runs (8 atoms, 5×5×5 k-mesh, light settings): 46 s (bands at 12 k-points) and 67 s (bands at 18 k-points) on 16 vCPUs (AMD EPYC).", "BoltzTraP2, band interpolation and Boltzmann transport (8 atoms, 4 bands, 174 irreducible k-points): 5 s on 4 vCPUs (Intel Xeon).", "BoltzTraP2, band interpolation and search for valleys (8 atoms, 4 bands, 174 irreducible k-points): 3 s on 4 vCPUs (Intel Xeon).", "Together these used 37 vCPU-minutes."]}}